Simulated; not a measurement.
{"formula": "Ca4Cu3Al", "space_group": "Pmm2", "property": "optical response and colour of a metal", "method": {"name": "r²SCAN", "program": "dft", "known_error": "In our tests on 21 metals, its reflectance near 633 nm missed the measured one by 4 percentage points in the median, but by 19 to 28 in copper, TiN and AuAl₂, and in an earlier test by 38 in VN."}, "notes": ["The spectrum is that of independent particles, without local fields or spin–orbit coupling. The free electrons' damping isn't calculated, but taken as 0.1 eV. The transitions between bands are smeared by 0.1 eV, and their lifetimes, which would smooth peaks and dips, are left out.", "A reflectance is a flat surface's at normal incidence, and the colour is that of its mirror reflection in daylight. They and ε are means over polarisations. The film is free-standing and has that mean ε, and the sunlight is AM1.5G. The sphere is far smaller than the wavelength, and a value for a range is a mean over photon energy.", "r²SCAN puts the filled d bands of Cu too high, so any transitions from them begin too low, in a true metal by some tenths of an eV.", "The lowest plasmon is taken as the first energy at which ε₁ rises through zero with an ε₂ under 2, or under 5 if that zero is sharp. The strongest peak of energy loss can lie far higher. Over 8 eV ε₁ often grazes zero, so the plasmon can be many eV wide, and another zero could have counted. Its energy hasn't been tested against measurement."], "structure": {"cell": {"a": 4.261, "b": 4.264, "c": 10.953}, "sites": [["Ca", "1a", 0, 0, 0], ["Ca", "1b", 0, 0.5, 0.301], ["Ca", "1c", 0.5, 0, 0.5085], ["Ca", "1d", 0.5, 0.5, 0.7839], ["Cu", "1a", 0, 0, 0.7003], ["Cu", "1b", 0, 0.5, 0.5919], ["Cu", "1c", 0.5, 0, 0.2069], ["Al", "1d", 0.5, 0.5, 0.0922]], "relaxed_in": "r²SCAN", "starting_structure": "a calculated one from the Alexandria database"}, "values": {"unscreened_plasma_energy_of_free_electrons_eV": 4.0, "least_unscreened_plasma_energy_over_polarisations_eV": 2.98, "polarisation_of_plasmon_and_onset": "along b", "lowest_plasmon_eV": 10.5, "interband_onset_eV": null, "reflectance_percent": {"450 nm": 57, "550 nm": 68, "633 nm": 69, "650 nm": 70}, "permittivity_at_633_nm": {"ε1": -9.3, "ε2": 8.7}, "interband_ε2": {"0.5 eV": 83, "0.75 eV": 41, "1 eV": 24, "1.25 eV": 16, "1.5 eV": 13, "2 eV": 8.3, "3 eV": 4.1, "5 eV": 3.0}, "plasmonic_quality_−ε1/ε2_at_633_nm": 1.1, "colour_CIELAB": {"L*": 85, "a*": -3, "b*": 8, "C*": 8}, "sunlight_absorbed_by_an_opaque_piece_percent": 30, "daylight_through_a_10_nm_film_percent": 45, "width_of_hyperbolic_range_eV": 0.0, "absorption_of_a_small_sphere_in_water_um2_per_um3": {"400 to 700 nm": 41, "700 to 1350 nm": 5.4}, "mean_interband_ε2_from_800_to_2500_nm": 31}, "ground_state": {"method": "r²SCAN", "program": "dft", "energy_above_hull_meV_per_atom": 55, "magnetic_order": "none"}, "notes_on_the_results": {"notes": ["The free electrons' plasma energy is 4.00 eV (4.0 along a, 4.8 along b and 3.0 along c). The plasmon is given for light polarised along b, where the crystal conducts best. With the transitions between bands, the lowest plasmon lies at 10.50 eV, where that polarisation's ε₁ rises through zero and ε₂, with the free electrons' part, is 0.51.", "For light polarised along b, the ε₂ of the transitions between bands is already over 1 at 0.3 eV, the lowest energy that is looked at, so no onset is given. A clear window, in which it stays under 1 just above the plasmon, is looked for only where the plasmon lies under 5 eV.", "At 633 nm, by axis, ε is −6.3 + 7.2i along a, −13 + 5.6i along b and −8.4 + 13i along c. Depending on the polarisation, it reflects 61% along a, 82% along b and 63% along c, a contrast of 21 points.", "The absorption of a small sphere of it in water has no strong, clear peak between 0.5 and 5 eV, but rises to 94 μm² per μm³ by 5 eV. The sphere's plasmon needs ε₁ near −3.5 and a small ε₂.", "From 4.43 eV to 4.77 eV, ε₁ is negative for one polarisation and positive for another, and that is the widest of several such stretches. But to count as hyperbolic it has to be larger in size than ε₂ in both, and no such range is 0.05 eV wide. Within that stretch it comes nearest at 4.60 eV, where ε is 0.17 + 3.8i along a, −0.77 + 2.7i along b and −1.9 + 3.0i along c."]}, "run_times": {"this_property": ["r²SCAN single point with independent-particle optics (8 atoms, 294 k-points, 147-point k-mesh for the optics, 128 bands, k·p interpolation between the k-points): 86 s on 4 vCPUs (AMD EPYC)."]}}